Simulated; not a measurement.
{"formula": "HfAg", "space_group": "P4/nmm", "property": "relaxed structure and ground state", "method": {"name": "revPBE", "program": "dft", "in_general": "The crystal is relaxed with density functional theory in a plane-wave PAW code, using revPBE, a GGA functional, with spin. DFT starts from a learned potential's guess (PET-MAD or PET-OMat) where that lies near the starting structure, and from the starting structure too where the guess goes far. A few collinear magnetic orders are tried wherever a moment survives, and the relaxation keeps the starting symmetry unless such an order lowers it. All this is at 0 K, for perfectly ordered crystals, without zero-point energy, spin–orbit coupling, a Hubbard U or long-range dispersion forces."}, "structure": {"origin_choice": 2, "cell": {"a": 3.464, "c": 6.716}, "sites": [["Hf", "2c", 0.25, 0.25, 0.1397], ["Ag", "2c", 0.25, 0.25, 0.6162]], "relaxed_in": "revPBE", "starting_structure": "a calculated one from the Materials Project", "before_relaxation": {"space_group": "P4/nmm", "origin_choice": 2, "cell": {"a": 3.422, "c": 6.572}, "sites": [["Hf", "2c", 0.25, 0.25, 0.1415], ["Ag", "2c", 0.25, 0.25, 0.6159]]}}, "values": {"volume_Å3_per_atom": 20.15, "density_g_per_cm3": 11.8, "formation_energy_eV_per_atom": -0.107, "band_gap_eV": 0.0, "magnetic_order": "none"}, "notes_on_the_results": {"notes": ["Relaxed HfAg: space group P4/nmm, 4 atoms in the primitive cell, 20.15 Å³ per atom, 11.80 g/cm³", "Neighbours: Hf has 6 Ag (4 at 2.95, 1 at 3.20 and 1 at 3.52 Å) and 8 Hf (4 at 3.09 and 4 at 3.46 Å). Ag has 4 Ag at 2.90 Å and 6 Hf (4 at 2.95, 1 at 3.20 and 1 at 3.52 Å) [4 more Ag at 3.46 Å].", "Formation energy: −0.107 eV per atom, from hcp Hf (space group P6_3/mmc) and fcc Ag (space group Fm-3m).", "Magnetism: no moments. No lower state came from starting with parallel spins.", "Band gap (revPBE): none, so it is a metal. The density of states at the Fermi level, averaged over about 0.1 eV, is 0.58 per eV per atom."]}, "run_times": {"this_calculation": ["revPBE single point, 4 runs (4 atoms): from 5 s (128 k-points, spin-polarised) to 7 s (384 k-points, spin-polarised, light settings) on 4 vCPUs, summing to 23 s.", "revPBE relaxation, 2 runs (4 atoms, 6 steps): 9 s (486 k-points) and 28 s (2,560 k-points) on 4 vCPUs.", "revPBE single point with band energies (4 atoms, 512 k-points, bands at 256 k-points): 7 s on 4 vCPUs (AMD EPYC).", "Together these used 4.5 vCPU-minutes."]}}